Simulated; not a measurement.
{"formula": "Eu(NO3)(OH)2", "space_group": "P2_1", "property": "altermagnetism and spin splitting", "method": {"name": "r²SCAN+rVV10", "program": "dft", "known_error": "Its classing of a given order agreed with a second analysis for all 137 antiferromagnets in our tests, so it is as sure as the calculated order and structure."}, "notes": ["These values belong to the calculated collinear order, which may well not be the real one, and another order would have others.", "The remaining notes are on the crystal's structure and ground state.", "r²SCAN puts Eu's filled 4f levels too high, which narrows the gap of a compound of divalent Eu or closes it, and its volume can be 5% too small. It also binds trivalent Eu too weakly, by about 0.6 eV for each Eu atom beyond its usual error, in our test against measurement.", "Beside the open 4f shell of trivalent Ce, Eu or Yb, the gap in r²SCAN+rVV10 usually opens at the 4f levels, and was 4 to 8 times too narrow in our tests on five oxides.", "r²SCAN+rVV10 can choose the wrong magnetic order, or give one to a crystal that really has none."], "caution": "Some of these results are doubtful; see the notes after them.", "structure": {"cell": {"a": 6.224, "b": 3.759, "c": 7.63, "beta": 97.96}, "sites": [["Eu", "2a", 0.2318, 0, 0.4044], ["N", "2a", 0.2818, 0.3843, 0.0643], ["H", "2a", 0.1048, -0.0038, 0.7684], ["H", "2a", 0.3352, 0.4786, 0.6888], ["O", "2a", 0.028, 0.0041, 0.6488], ["O", "2a", 0.1576, 0.1222, 0.0679], ["O", "2a", 0.3161, 0.5226, 0.9261], ["O", "2a", 0.3736, 0.5013, 0.213], ["O", "2a", 0.3748, 0.4939, 0.5706]], "relaxed_in": "r²SCAN+rVV10", "starting_structure": "a guess, made by putting other elements into another crystal's structure, and relaxing or resizing it with learned potentials"}, "values": {"is_altermagnet": false, "largest_spin_moment_within_a_sphere_μB": 5.96, "best_other_order_less_best_altermagnet_meV_per_magnetic_atom": -0.3}, "ground_state": {"method": "r²SCAN+rVV10", "program": "dft", "energy_above_hull_meV_per_atom": 0, "magnetic_order": "antiferromagnetic", "kind_of_order_is_decided_in_this_method": false}, "notes_on_the_results": {"notes": ["In the calculated order, spins are parallel out to 3.89 Å, and opposed in all of the Eu–Eu pairs at 3.93 Å. The real crystal's pattern can be another.", "It isn't an altermagnet, since a translation takes one spin's atoms to the other's, which makes the two spins' bands the same at every k-point. Of the orders that were searched, the best altermagnet lies within 1 meV per Eu of it, which is too close to rank. That compares the best order of each sort on the structure and k-points of the search's rougher runs, and so leaves out what each gains by relaxing.", "The remaining notes are on the crystal's structure and ground state.", "Its Eu has a moment of about 6 μB, which marks it as trivalent, or nearly so. The real trivalent ion has no moment in its ground state, since its orbital moment, which is left out here, cancels its spin. r²SCAN+rVV10 also puts its one empty majority-spin 4f level at or just above the Fermi level, which closes any real gap or makes it far too narrow.", "The magnetic order is undecided, since the lowest states are too close to rank with confidence.", "The gap depends on the order: in r²SCAN+rVV10 and on the same k-points, another state, with a net moment of 6.0 μB per formula unit, has a gap that is 0.11 eV narrower."]}}